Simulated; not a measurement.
{"formula": "Li2CoSiO4", "space_group": "Pmn2_1", "property": "relaxed structure and formation energy", "method": {"name": "r²SCAN+U (U = 2.3 eV on Co)", "program": "dft", "known_error": "On oxides and halides with a U in our tests, it missed measured formation enthalpies by 0.03 eV per atom and volumes by 1% on average. Its competing phases and elements may have used any of our builds. Put on one zero, their energies agreed within 0.13 meV per atom in nine of ten, but about one magnetic run in fifty ended in another state."}, "notes": ["A learned potential took the relaxation's first steps, and DFT finished it. No distortion of lower symmetry was looked for, except any that an order of spins or orbitals brings, so the crystal may be unstable against one.", "The hull is built from a list of measured and predicted phases of these elements, in the same method. Most of those were relaxed by a learned potential and then loosely by DFT, which in a few left the potential's cell as it was.", "The energies of the metals with a U, and of O₂, F₂ and Cl₂, each have a shift that is fitted to measured formation enthalpies.", "A label such as O1 counts that element's sites, in the structure's order.", "The formation energy is relative to bcc Li, Co's fitted energy, diamond Si and O₂'s fitted energy.", "The relaxed crystal is itself among the listed phases, one from the Materials Project.", "Its gap is called direct or indirect in the zone of the magnetic cell, which is twice as large as the crystal's primitive cell and folds its bands.", "In our tests on oxides, the gap in r²SCAN with a U missed measured ones by 0.5 eV on average, and was about as often too wide as too narrow.", "r²SCAN+U can choose the wrong magnetic order, or give one to a crystal that really has none."], "caution": "Some of these results are doubtful; see the notes after them.", "values": {"formation_energy_eV_per_atom": -2.446, "energy_above_hull_meV_per_atom": 0, "band_gap_eV": 3.84, "gap_is_direct": false, "least_direct_gap_eV": 3.87, "density_g_per_cm3": 3.38, "volume_Å3_per_atom": 10.14, "magnetic_order": "antiferromagnetic", "kind_of_order_is_decided_in_this_method": true, "net_moment_μB_per_formula_unit": 0.0, "dimensions_of_bonding": 3, "is_polar": true, "nearest_neighbours_Å": {"Si–O": 1.64, "Li–O": 1.93, "Co–O": 1.98}, "neighbours": {"Li": "4 O (1 at 1.93, 1 at 1.95 and 2 at 1.97 Å) [LiO₄ tetrahedron, angles 105 to 115°]", "Co": "4 O (1 at 1.98, 2 at 1.99 and 1 at 2.01 Å) [CoO₄ tetrahedron, angles 107 to 121°]", "Si": "4 O at 1.64 Å [SiO₄ tetrahedron]", "O1": "1 Si at 1.64 Å, 2 Li at 1.97 Å and 1 Co at 2.01 Å", "O2": "1 Si at 1.64 Å, 2 Li at 1.93 Å and 1 Co at 1.98 Å", "O3": "1 Si at 1.64 Å, 2 Li at 1.95 and 1.97 Å and 1 Co at 1.99 Å"}, "shortest_distances_of_other_pairs_Å": {"Li–Si": 3.0, "Co–Si": 3.02, "Li–Co": 3.03, "Li–Li": 3.04}, "lowest_mixture_of_other_formulas": [{"formula": "Li2SiO3", "space_group": "Cmc2_1", "share_of_atoms": 0.75, "formation_energy_eV_per_atom": -2.808, "structure_is_from": "the Materials Project"}, {"formula": "CoO", "space_group": "P6_3mc", "share_of_atoms": 0.25, "formation_energy_eV_per_atom": -1.233, "structure_is_from": "the Materials Project"}], "energy_above_that_mixture_meV_per_atom": -31}, "structure": {"cell": {"a": 6.137, "b": 5.371, "c": 4.922}, "sites": [["Li", "4b", 0.2483, 0.1668, 0], ["Co", "2a", 0, 0.3389, 0.499], ["Si", "2a", 0, 0.6741, 0.9926], ["O", "2a", 0, 0.3827, 0.0942], ["O", "2a", 0, 0.6767, 0.6602], ["O", "4b", 0.2179, 0.8188, 0.1028]], "relaxed_in": "r²SCAN+U (U = 2.3 eV on Co)", "before_relaxation": {"source": "a calculated one from the Materials Project", "space_group": "Pmn2_1", "cell": {"a": 6.189, "b": 5.457, "c": 4.994}, "sites": [["Li", "4b", 0.2483, 0.168, 0], ["Co", "2a", 0, 0.3405, 0.4994], ["Si", "2a", 0, 0.6731, 0.9932], ["O", "2a", 0, 0.3846, 0.0981], ["O", "2a", 0, 0.6732, 0.6622], ["O", "4b", 0.2185, 0.8186, 0.1008]]}}, "notes_on_the_results": {"notes": ["Through its 4 O, Li shares corners with 4 Li (Li–O–Li 101 to 107°), 4 Co and 4 Si. Through its 4 O, Co shares corners with 8 Li and 4 Si. Through its 4 O, Si shares corners with 8 Li and 4 Co.", "The CoO in the mixture lies 4 meV per atom below its usual form, which is in space group Fm-3m (COD 1533087).", "Another structure of this formula, one from the Materials Project in space group Pna2_1, lies 1 meV per atom below the crystal, which counts as a tie, and has nearly the same volume.", "Occupations of the d shells' natural orbitals, out of 1 for each spin, with U = 2.3 eV on Co: Co, majority 1.00 × 2, 0.99 × 3 and minority 1.00, 0.99, 0.10 × 2, 0.08.", "The electrons with a U may settle in several states, and this is the lowest that a search found in this cell."]}, "run_times": {"relaxation_and_ground_state": ["r²SCAN+U single point (16 atoms, 72 k-points, spin-polarised): 3 s on one H100 GPU.", "r²SCAN+U single point, 8 runs (spin-polarised): from 6 s (16 atoms, 72 k-points) to 45 s (32 atoms, 120 k-points) on 16 vCPUs, summing to 1.7 min.", "r²SCAN+U single point, 10 runs: from 8 s (16 atoms, 32 k-points, spin-polarised, light settings) to 31 s (32 atoms, 16 k-points, spin-polarised, light settings) on 4 vCPUs, summing to 2.9 min.", "r²SCAN+U search for the lowest filling of the orbitals, 2 runs (spin-polarised, light settings): 13 s (32 atoms, 8 k-points) and 1.9 min (16 atoms, 3×3×3 k-mesh) on 4 vCPUs.", "r²SCAN+U relaxation (16 atoms, 72 k-points, spin-polarised, 5 steps): 42 s on 4 vCPUs (Intel Xeon Platinum 8488C).", "r²SCAN+U single point with band energies, 2 runs (32 atoms, 120 k-points, spin-polarised): 28 s (bands at 40 k-points) and 39 s (bands at 92 k-points) on 16 vCPUs (AMD EPYC).", "r²SCAN+U single point with band energies (32 atoms, 120 k-points, bands at 13 k-points, spin-polarised): 2.0 min on 4 vCPUs (Intel Xeon Platinum 8488C).", "Together these used 76 vCPU-minutes and 3 s of an H100."]}}